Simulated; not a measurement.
{"formula": "Cs3LiPu2Br9", "space_group": "P-3m1", "property": "orbital make-up of the electronic states", "method": {"name": "r²SCAN+U (U = 1 eV on Pu), with Löwdin's projections of the states", "program": "dft", "known_error": "We haven't tested it with a U on an f shell, and without a U another choice of orbitals often changes a share by 10 to 60% of itself, and typically moves a centre by 0.1 eV, or by 0.3 for an early metal's d and 0.7 for a metal's p."}, "notes": ["The DFT code projects the states on free atoms' orbitals, made orthogonal by Löwdin's method, and our own script averages over energy, so counts and shares are approximate.", "A shell's centre is the mean energy of the middle 80% of its filled states, over all its element's atoms, and its marks are the means around their 10% and 90% points. Its count includes its share of the bonds, so a formally empty shell has one too.", "Energies are from the Fermi level, and states are counted down to −12 eV, or −17 for Cs 5p, Pu 6d and Br 4p. A shell may have gaps between its marks, so its centre is a mean and needn't be a level. Weight in a distant band can pull a mark far out, and the centre too.", "The U lowers the filled states of the shell that it acts on and raises the empty ones, so these figures depend on its size.", "In reality the 5f states of Pu are much changed by spin–orbit coupling and by correlation, which are left out, so their figures are only a rough guide.", "Densities of states are of both spins, and are converged to about 5%, except beside narrow peaks and in dips. Those at the Fermi level are averaged over about 0.1 eV, so beside a steep edge they take in its tail.", "The empty d shell of Cs isn't projected on, though those of Ca, Sr and Ba are. So the other atoms' figures take in part of that weight, and can read up to about a fifth higher than they would beside one of those three.", "The rest of the states lies in shells that aren't named, such as most elements' outer s, or in no orbital, as between the atoms. Most metals' empty p shells aren't projected on, so their neighbours' counts and shares take in part of that weight.", "The d shell of Pu is wide enough to take in part of the neighbours' states, so its weight in the filled states and at the Fermi level can be too high.", "These states are calculated without spin–orbit coupling, which would split Br 4p and Cs 5p.", "The remaining notes are on the crystal's structure and ground state.", "In our tests, r²SCAN+U put plutonium's dihalides, Pu₂Cl₅ and Pu₂Br₅ 40 to 110 meV per atom below mixtures of the metal and the trihalide. That is doubtful, since a study of the phase diagram of Pu and PuCl₃ found no lower chloride (Los Alamos report LADC-5728).", "The ground state's moments on plutonium are the spins alone, without the orbital moments that spin–orbit coupling brings. The real moments on plutonium, and their order, may be quite different, and in many such metals they vanish.", "r²SCAN+U can choose the wrong magnetic order, or give one to a crystal that really has none."], "caution": "The crystal's structure or ground state is in some doubt; see the notes after the results.", "structure": {"cell": {"a": 8.084, "c": 9.935}, "sites": [["Cs", "1a", 0, 0, 0], ["Cs", "2d", "1/3", "2/3", 0.3447], ["Li", "1b", 0, 0, 0.5], ["Pu", "2d", "1/3", "2/3", 0.8156], ["Br", "3e", 0.5, 0, 0], ["Br", "6i", 0.1598, 0.8402, 0.661]], "relaxed_in": "r²SCAN+U (U = 1 eV on Pu)", "starting_structure": "a calculated one from the Alexandria database"}, "values": {"filled_shells": {"Cs 5p": {"electrons_per_atom": 6.0, "centre_eV": -10.07, "lower_mark_eV": -10.2, "upper_mark_eV": -10.0}, "Pu 6d": {"electrons_per_atom": 1.7, "centre_eV": null, "lower_mark_eV": null, "upper_mark_eV": -4.1}, "Pu 5f": {"electrons_per_atom": 5.6, "centre_eV": -1.41, "lower_mark_eV": -2.6, "upper_mark_eV": -0.7}, "Br 4p": {"electrons_per_atom": 5.5, "centre_eV": -4.42, "lower_mark_eV": -5.4, "upper_mark_eV": -3.6}}, "states_at_the_fermi_level_per_eV_per_atom": 0.44, "mean_states_per_eV_per_atom_in_ranges_from_the_fermi_level": {"−1.5 to 0 eV": 0.27, "−0.3 to 0 eV": 0.22, "0 to 0.3 eV": 0.23, "0 to 1.5 eV": 0.15}, "shares_at_the_fermi_level_percent": {"Pu 5f": 94, "Br 4p": 4, "Pu 6d": 1, "the rest": 2}, "states_at_the_fermi_level_per_eV_per_atom_of_its_element": {"Pu 6d": 0.021, "Pu 5f": 3.08, "Br 4p": 0.027}}, "ground_state": {"method": "r²SCAN+U", "program": "dft", "energy_above_hull_meV_per_atom": 0, "magnetic_order": "ferromagnetic", "kind_of_order_is_decided_in_this_method": false}, "notes_on_the_results": {"notes": ["Part of Pu 6d lies far down, among the s bands, which pull its lower mark down to −16.7 eV, and can pull its centre too, which comes out at −7.04 eV, so neither is given as a value.", "Within 1.5 eV of the Fermi level the density of states, per eV and atom and averaged over about 0.1 eV, is highest (1.38) at −1.10 eV. It stays above half of that from −1.18 to −1.02 eV. Unaveraged, it is under 0.002, as in a gap or a very light band, from about −0.97 to −0.18 eV.", "The remaining notes are on the crystal's structure and ground state.", "The lowest calculated mixture of competing phases rests on the fitted energy of Pu, with which that metal's compounds can be off by 1 eV for each of its atoms. Alloys and other metal-rich compounds of Pu are left out in r²SCAN+U, and one of them might lower the mixture.", "The magnetic order is undecided, since the lowest states are too close to rank with confidence.", "An order of the f orbitals strains the crystal by up to 0.4% and shifts atoms by up to 0.03 Å, which is averaged out in the structure that is given.", "The electrons with a U may settle in several states, and this is the lowest that a search found in this cell.", "The ground state's Fermi level lies about 0.2 eV above a gap of about 0.9 eV, with 1 electron between them for every 15 atoms, and about 0.1 eV below a gap of about 0.6 eV, with 1 hole between them for every 15 atoms.", "The crystal comes out as a metal with its U, which suits insulators: a U favours moments, and an order of charges or orbitals that would open a gap can be missed."]}, "run_times": {"this_property": ["r²SCAN+U single point with density of states (15 atoms, 100 k-points, 700-point k-mesh for the density of states, spin-polarised): 3.8 min on 16 vCPUs (Intel Xeon)."]}}